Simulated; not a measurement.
{"material": "amorphous Zr₅₃Al₃₆Ta₁₁ oxide", "nominal_atomic_percent": {"Al": 12.52, "O": 65.22, "Ta": 3.83, "Zr": 18.43}, "how_its_cells_were_made": "The learned potential PET-MAD-S 1.6 cooled 6 melts of about 98 atoms (starting temperature 3800 to 3900 K) at 83 to 86 K/ps, with its pressure corrected to DFT's, to 45% of their starting temperature, and then to 300 K in a few ps. VASP, in r²SCAN+rVV10 without spin, then relaxed each glass's atoms and volume at 0 K. Springs kept the hot anions from pairing. So fast a quench leaves more disorder than a real glass has, and the composition may really crystallise or unmix.", "cell": "Number 4 of 6. One cell's values scatter about the glass's.", "atoms_in_the_cell": {"Al": 12, "O": 64, "Ta": 4, "Zr": 18}, "structure": {"method": "A learned potential's quench, last relaxed in r²SCAN+rVV10 by our DFT code.", "cubic_cell_side_angstrom": 10.49, "positions_angstrom": {"Al": [[8.4, 1.28, 8.13], [9.97, 4.72, 1.01], [5.33, 5.47, 0.23], [9.44, 6.24, 3.76], [3.86, 3.01, 8.75], [5.99, 2.2, 7.11], [3.18, 9.36, 9.51], [4.67, 2.62, 0.92], [0.35, 0.24, 8.47], [1.54, 2.2, 1.1], [8.61, 8.53, 8.95], [2.74, 6.8, 7.8]], "O": [[0.79, 3.76, 1.8], [10.41, 8.0, 8.62], [0.15, 9.01, 1.61], [7.17, 2.33, 3.09], [6.44, 6.11, 1.68], [4.34, 6.08, 7.3], [8.01, 5.18, 4.38], [3.88, 5.77, 1.46], [4.4, 9.99, 8.41], [10.47, 1.24, 1.42], [2.46, 9.04, 2.98], [1.53, 10.05, 9.59], [4.91, 3.54, 7.46], [8.8, 1.57, 6.27], [6.93, 5.51, 6.66], [6.06, 3.76, 0.84], [4.03, 4.47, 9.76], [5.1, 7.02, 9.91], [4.66, 1.32, 6.2], [3.12, 3.18, 1.43], [3.31, 8.3, 6.79], [7.23, 10.05, 1.28], [0.72, 6.06, 0.61], [10.11, 1.9, 8.59], [0.69, 0.23, 6.72], [1.31, 3.32, 6.0], [4.31, 9.76, 0.37], [8.89, 7.85, 0.13], [8.24, 7.26, 7.73], [6.86, 8.79, 9.3], [3.25, 6.7, 4.12], [5.34, 4.54, 3.62], [5.82, 6.77, 4.68], [4.97, 1.39, 2.11], [2.98, 10.11, 5.27], [8.5, 9.38, 5.77], [2.54, 7.68, 9.43], [6.65, 0.72, 7.84], [0.44, 9.19, 4.47], [6.46, 3.03, 5.56], [5.31, 8.2, 2.43], [7.6, 1.61, 10.15], [0.97, 1.26, 4.25], [9.44, 4.49, 9.76], [6.77, 5.21, 9.48], [7.6, 3.01, 8.0], [4.75, 1.89, 9.79], [9.62, 3.24, 4.24], [1.63, 3.06, 9.99], [1.61, 5.35, 8.49], [9.24, 0.28, 3.42], [8.98, 5.67, 2.1], [6.11, 8.34, 6.69], [0.6, 5.59, 3.86], [3.36, 2.65, 4.36], [8.6, 3.36, 1.23], [5.31, 10.39, 4.16], [1.46, 6.86, 6.48], [8.26, 7.73, 3.44], [9.13, 10.18, 8.62], [2.33, 0.72, 1.84], [9.52, 6.84, 5.49], [9.74, 4.47, 7.1], [2.57, 2.2, 7.84]], "Ta": [[9.74, 0.14, 5.31], [7.74, 3.65, 9.84], [4.76, 6.47, 3.07], [0.86, 10.33, 2.75]], "Zr": [[2.46, 1.53, 5.84], [4.72, 9.73, 6.4], [10.19, 6.43, 7.32], [1.01, 3.7, 4.0], [2.15, 8.21, 5.04], [4.17, 9.97, 2.39], [0.85, 3.45, 8.07], [6.12, 6.94, 8.3], [8.46, 3.66, 5.8], [7.32, 4.38, 2.62], [6.0, 0.04, 9.79], [2.37, 4.84, 0.38], [5.27, 4.96, 5.87], [5.28, 1.93, 4.1], [0.62, 7.97, 10.48], [8.39, 1.25, 1.79], [7.57, 7.49, 5.53], [7.51, 8.0, 1.63]]}}, "density": {"method": "The volume that VASP's r²SCAN+rVV10 gave after the learned potential's quench.", "known_error": "It was 4% from the measured density (root mean square) in 45 oxide glasses and dense films.", "g_per_cm3": 5.34}, "thermal_conductivity": {"method": "Calculated by the harmonic theory of Allen and Feldman, in r²SCAN+rVV10 without spin, by our plane-wave PAW DFT code. That relaxed the cell's atoms again at its volume, to 0.003 eV/Å, and found its force constants by perturbation theory, at 500 eV and Γ. They were interpolated to 4×4×4 wavevectors, with the long-ranged forces of the Born charges. A mode's diffusivity sums its couplings to the others by the heat flux, and we gave that sum's delta function a Gaussian's standard deviation of 1.3 meV, which is four spacings of the lower half of the modes. The modes have Bose–Einstein statistics, and the structure is frozen at every temperature. Anharmonicity, the long free paths of sound waves, any electrons' heat and a film's interfaces are left out.", "known_error": "It usually reads low, and it failed its check on films. For about 55 bulk oxide glasses at room temperature, it gave a median 0.8 of the measured value, and 0.65 to 1.1 for eight in ten. About a quarter of those were measured as diffusivities, which we multiplied by our own heat capacities. For 19 oxide and nitride films the median was 0.8 too, but that range was 0.5 to 1.6, and it predicted the changes between one laboratory's films no better than assuming none. In–Zn and In–Ga–Zn oxides read 0.45 to 0.75, and no oxide of Hf or Zr could be checked. Other temperatures are nearly unchecked, and the cold values can be much lower still, as Si₃N₄'s was at 100 K.", "at_300_k_w_per_m_k": 1.02, "along_x_y_and_z_at_300_k_w_per_m_k": [1.03, 0.973, 1.05], "by_temperature_w_per_m_k": {"100 K": 0.445, "150 K": 0.657, "200 K": 0.816, "250 K": 0.933, "300 K": 1.02, "400 K": 1.12, "500 K": 1.18, "600 K": 1.22}}, "dielectric_response": {"method": "Perturbation theory in r²SCAN+rVV10 by our DFT code, on a shifted 2×2×2 mesh, with the ions' part from the harmonic modes at Γ. One soft mode can dominate that part in a cell.", "known_error": "These weren't themselves checked against measurements. In 356 oxide cells both constants were a median 2% above those of a method in VASP, whose static constant erred by about 25% against measured oxides. That one was 1.6 to 1.8 times too high for five of nine films with much La or Zr, and only 0.4 to 0.6 of the four highest measured constants, those of Nb₂O₅, SrTa₂O₆, LaLuO₃ and a bismuth borate.", "electronic_dielectric_constant": 4.17, "static_dielectric_constant": 17.8, "mean_born_charges_e": {"Al": 3.01, "O": -2.34, "Ta": 5.71, "Zr": 5.03}}, "run_times": ["r²SCAN+rVV10 relaxation, perturbation theory with a field and Allen–Feldman sums in our DFT code (98 atoms): 476 s on 16 vCPUs (AMD EPYC)."]}